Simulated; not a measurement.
{"formula": "AgAuF4", "space_group": "I4/mcm", "property": "large polarons", "method": {"name": "r²SCAN, by Fröhlich's model and Feynman's solution of it, from the band masses, the Born charges and the vibrations at Γ", "program": "dft", "known_error": "In our tests on six simple semiconductors and halides, the electrons' coupling lay within 20% of the value that follows from measurements in five (listed by Devreese, arXiv:cond-mat/0004497) and was half of it in CuCl (whose measured phonon we took from memory), and holes, edges of d or f bands and compounds of Pb, Bi or Po weren't tested."}, "notes": ["Spin–orbit coupling is left out. Where the edge is made of the p, d or f levels of Au, it can change a mass severalfold, and the other values change with the mass.", "Masses are in electron masses, at the polar phonons' energy from each band edge, and α is the Fröhlich coupling. The model leaves out short-range forces, which can trap a carrier whatever its α.", "Here k is in the reciprocal vectors of the cell that is given.", "The remaining notes are on the crystal's structure and ground state.", "r²SCAN puts Cu's and Ag's filled d levels too high, so such a compound's gap is typically 1 to 2 eV too narrow, and can close."], "caution": "Some of these results are doubtful; see the notes after them.", "values": {"electron_frohlich_coupling": 2.79, "electron_polaron_binding_meV": 76, "electron_polaron_mass_m_e": 3.4, "hole_frohlich_coupling": 3.69, "hole_polaron_binding_meV": 102, "hole_polaron_mass_m_e": 8.4, "mean_longitudinal_polar_phonon_meV": 26}, "structure": {"cell": {"a": 5.731, "c": 10.746}, "sites": [["Ag", "4a", 0, 0, 0.25], ["Au", "4d", 0, 0.5, 0], ["F", "16l", 0.1709, 0.6709, 0.1277]], "relaxed_in": "r²SCAN", "starting_structure": "a measured one from the Crystallography Open Database"}, "ground_state": {"method": "r²SCAN", "program": "dft", "energy_above_hull_meV_per_atom": 0, "magnetic_order": "none"}, "notes_on_the_results": {"notes": ["ε∞ is 4.06 and ε₀ is 6.00, and 1/ε∞ − 1/ε₀, as a mean over directions, is 0.0801. The longitudinal polar modes that screen most lie between 11 and 72 meV. One mean stands for them only roughly.", "Electrons, at Γ: the conductivity mass is 1.7, and α uses ⟨√m⟩² = 1.9, over 2 bands. Summed over the polar modes, α is 2.79, and with a mean phonon of 26 meV the length √(ħ/2mω) is 8.7 Å. The polaron is bound by 75.5 meV, and its mass is 3.4. With the band's anisotropy, the coupling is taken to add to the polaron's mass as α = 3.21 would in a round band. The bands' mixing, which is left out, would make the polaron heavier. By direction and band, the masses run from about 0.86 to 6.1 or more, so one mass stands for them only roughly.", "Holes, at the zone-boundary point k = (0.5, 0.5, 0): the conductivity mass is 3.4, and α uses ⟨√m⟩² = 3.5. Summed over the polar modes, α is 3.69, and with a mean phonon of 26 meV the length √(ħ/2mω) is 6.4 Å. The polaron is bound by 102 meV, and its mass is 8.4. Another valley at Γ, 0.08 eV further from the gap, is left out.", "With so narrow a calculated gap, ε∞ and a light band's mass can be far off, and the polarons' values with them."]}, "run_times": {"this_property": ["r²SCAN DFPT Γ-point phonons, permittivity and Born charges with their ground state (12 atoms, 147 k-points, 147-point k-mesh for the density and further k-points of its own for the field's response): 42 s on 16 vCPUs (AMD EPYC).", "r²SCAN single point with band energies, 4 runs (12 atoms, 75 k-points): from 4 s (bands at 3 k-points) to 8 s (bands at 49 k-points) on 4 vCPUs (AMD EPYC), summing to 23 s.", "Together these used 13 vCPU-minutes."]}}